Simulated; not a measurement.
{"formula": "CuCl2", "space_group": "C2/m", "property": "magnetic ordering temperature, exchange couplings and magnons", "method": {"name": "r²SCAN+U+rVV10 (U = 3 eV on Cu) fit to collinear orders' energies, with a classical Monte Carlo", "program": "The DFT code and UppASD 6.0.2", "known_error": "Our tests had too few crystals with such spins to give its error."}, "notes": ["These values belong to the calculated collinear order, which may well not be the real one, and another order would have others.", "The couplings are from the energies of collinear orders, with the relaxed crystal held. 28 runs were made, in cells of up to 12 atoms. The k-meshes have 36 to 80 points.", "Without a U, this fit gave KCuF₃ five times its measured temperature, so with spins on Cu its temperatures may be far too high.", "The model leaves out anisotropy, which can hold a collinear order against a small gain.", "The Curie–Weiss temperature is much rougher than an ordering temperature, and can have the wrong sign where couplings compete.", "A coupling's neighbours are the number of such pairs that an atom of its first site has, on average.", "With the same couplings, quantum spins S would have mean-field and Curie–Weiss temperatures (S + 1)/S times as large as these classical ones.", "With a U the couplings and magnons may still be too strong. Classical spins order too low, which can hide that in the temperature.", "The remaining notes are on the crystal's structure and ground state.", "A non-collinear magnetic order, of which none was calculated, may be lower.", "In our tests on five chlorides and bromides, the gap in r²SCAN with a U was up to 1.5 eV too narrow.", "r²SCAN+U+rVV10 can choose the wrong magnetic order, or give one to a crystal that really has none."], "caution": "Some of these results are doubtful; see the notes after them.", "values": {"neel_temperature_K": null, "mean_field_temperature_K": null, "curie_weiss_temperature_K": -5.8, "model_keeps_the_order": false, "magnon_bandwidth_meV": null, "mean_spins_with_what_they_induce_μB": {"Cu": 1.0}, "chief_couplings": [{"pair": "Cu–Cu", "distance_Å": 3.3, "neighbours": 2, "spins": "half opposed", "J_meV": 8.2}, {"pair": "Cu–Cu", "distance_Å": 6.59, "neighbours": 2, "spins": "opposed", "J_meV": -6.9}, {"pair": "Cu–Cu", "distance_Å": 6.77, "neighbours": 2, "spins": "half opposed", "J_meV": -2.0}]}, "measured": ["The measured magnetic order is antiferromagnetic, a spin spiral along the 3.3 Å axis, at 2 K, by neutron diffraction, on a powder (Banks et al., arXiv:0904.2929, 2009).", "The measured Néel temperature is 24 K, by heat capacity and magnetic susceptibility, on a single crystal (Schmitt et al., arXiv:0905.4038, 2009).", "A real order can be non-collinear, or repeat over a longer distance than any of the few arrangements that are calculated.", "Measured: Curie-Weiss temperature -109 K (magnetic susceptibility)."], "structure": {"cell": {"a": 6.709, "b": 3.296, "c": 6.517, "beta": 118.4}, "sites": [["Cu", "2a", 0, 0, 0], ["Cl", "4i", 0.2709, 0, 0.7628]], "relaxed_in": "r²SCAN+U+rVV10 (U = 3 eV on Cu)", "starting_structure": "a measured one from the Crystallography Open Database"}, "ground_state": {"method": "r²SCAN+U+rVV10", "program": "dft", "energy_above_hull_meV_per_atom": 0, "magnetic_order": "antiferromagnetic"}, "notes_on_the_results": {"notes": ["They are fitted to E = −Σ J e·e over pairs of unit vectors, so a positive J favours parallel spins. There are 10 couplings, out to 7.5 Å, which take in those of longer bonds. Of the couplings, 7 are too small to tell from none, and taken as none. The fit misses the energies by 0.23 meV per spin, where those energies span 24 meV per spin.", "All of one atom's couplings add up to: Cu +13.9 meV. In such a sum each counts as positive where it favours this order. In the model, parallel spins lie 7.7 meV per spin above this order, with the structure held.", "Cooled in UppASD, the model ends in a spiral or canted state, 3.2 meV per spin below this order. That gain is 31.6% of the cooled state's energy. In that state the Cu–Cu pairs at 3.30 Å that are opposed in this order have a mean cosine of +0.29, and the Cu–Cu pairs at 3.30 Å that are parallel in this order have a mean cosine of +0.29.", "In a classical Monte Carlo (UppASD) the cooled state orders at 27 K, against 78 K in mean field. Since that state isn't the collinear order that was calculated, neither of its temperatures is given as a value. In one direction its order has next to no stiffness, since its layers or chains are hardly coupled or since couplings cancel, and a lone layer or chain of such spins never quite orders. So the Monte Carlo's figure is only an estimate: the temperature at which the order spreads across the finite sample that was simulated, or across one of its layers. Whether and where the real crystal orders would depend on its anisotropy and on quantum fluctuations, which are left out.", "The remaining notes are on the crystal's structure and ground state.", "Learned potentials relaxed some other structures of this formula and put them higher, and DFT didn't calculate them, so one may still be lower."]}, "run_times": {"this_property": ["r²SCAN+U+rVV10 single point, 8 runs (12 atoms, spin-polarised): from 5 s (45 k-points) to 17 s (40 k-points) on 16 vCPUs (Intel Xeon), summing to 71 s.", "r²SCAN+U+rVV10 single point, 20 runs (spin-polarised): from 7 s (6 atoms, 80 k-points) to 46 s (12 atoms, 48 k-points) on 4 vCPUs (Intel Xeon), summing to 6.0 min.", "UppASD, classical Heisenberg Monte Carlo temperature scan with the model's ground state (4 spins and 12 couplings per cell, supercells of some thousands of spins): 2.9 min on 16 vCPUs (Intel Xeon).", "Together these used 89 vCPU-minutes."]}}